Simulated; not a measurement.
{"formula": "CaSiO3", "space_group": "C2/c", "property": "self-trapping of a carrier as a small polaron", "of": {"carrier": "electron"}, "method": {"name": "r²SCAN supercell at one k-point, searched from several distortions in PBEsol, with the carrier's self-interaction avoided by taking its energy from an orbital of the distorted, neutral cell and its forces from a run with a twentieth of it, and corrected for the cell's size", "program": "VASP 6.6.1, with our DFT code for the permittivities, and pydefect 0.10.1 for the correction", "known_error": "In 34 cases in oxides and halides, of which only three were free holes, it agreed with measurement on whether a carrier traps itself."}, "notes": ["A starting distortion around a single atom was calculated for Ca, and for no other element.", "The remaining notes are on the crystal's structure and ground state.", "A real form can lie above another if it is made at high pressure or temperature. DFT can also misrank two forms, as r²SCAN puts rutile above anatase, and hcp Co above bcc.", "The gap in r²SCAN is typically 20 to 30% too narrow, by our tests."], "caution": "The crystal's structure or ground state is in some doubt; see the notes after the results.", "values": {"trapping_energy_eV": 0.0}, "structure": {"cell": {"a": 11.806, "b": 6.846, "c": 10.513, "beta": 111.26}, "sites": [["Ca", "4c", 0.25, 0.25, 0], ["Ca", "8f", 0.0869, 0.2407, 0.499], ["Si", "4e", 0, 0.8407, 0.25], ["Si", "8f", 0.1281, 0.4528, 0.2447], ["O", "4e", 0, 0.3581, 0.25], ["O", "8f", 0.0499, 0.0558, 0.8948], ["O", "8f", 0.1116, 0.3061, 0.7477], ["O", "8f", 0.1277, 0.4043, 0.096], ["O", "8f", 0.2293, 0.3989, 0.3876]], "relaxed_in": "r²SCAN", "starting_structure": "a measured one from the Crystallography Open Database"}, "ground_state": {"method": "r²SCAN", "program": "our DFT code", "energy_above_hull_meV_per_atom": 17, "magnetic_order": "none"}, "notes_on_the_results": {"notes": ["The supercell has 90 atoms, and its images lie 10.5 Å apart. In that cell, at one mean-value k-point, away from Γ, VASP relaxed three starting distortions with PBEsol, in which none bound the electron, and then the likeliest of them with r²SCAN. In r²SCAN, at that k-point, the undistorted cell's lowest empty orbital is 69% on O, 18% on Ca and 13% on Si, counting only what lies within spheres about the atoms, which would miss much of it if it is s-like. The electron's level is the energy of the lowest empty orbital of the distorted, neutral cell.", "A localised electron is only metastable, and costs 0.29 eV more than a free one at the conduction-band bottom. So the trapping energy is given as 0. Its level lies 3.48 eV below that edge, and the distortion costs 3.77 eV.", "32% of its orbital is on one O, with 28% in all on two more O and 23% in all on two Si nearby. The first O's 2 bonds to Si, of 1.67 Å, lengthen by 0.10 Å, and its 2 bonds to Ca, of 2.57 Å, shorten by 0.14 Å. The O moves 0.55 Å relative to those neighbours.", "These energies already include pydefect's correction for the cell's small size, mostly for the ions' polarisation beyond it. It lowers the electron's energy by 0.48 eV and deepens its level by 0.96 eV, but those parts depend on the supercell, and only the totals belong to the crystal. The correction uses a high-frequency permittivity of 2.7 to 2.8 by axis, and a static permittivity of 7.6 to 10.4 by axis.", "The remaining notes are on the crystal's structure and ground state.", "The crystal lies 17 meV per atom above another structure of this formula, a measured one (COD 9005777) in space group P-1."]}, "run_times": {"this_property": ["Our DFT code, r²SCAN single point (30 atoms, 24 k-points): 11 s on 4 vCPUs (AMD EPYC).", "Our DFT code, r²SCAN DFPT Γ-point phonons, permittivity and Born charges with their ground state (30 atoms, 24 k-points, further k-points of its own for the field's response): 6 s on one H100 GPU.", "pydefect, finite-size charge corrections, 2 runs: 2 to 4 s each on 4 vCPUs (AMD EPYC)."]}}